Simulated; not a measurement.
{"formula": "BiSiTe3", "space_group": "R-3", "property": "infrared spectrum", "method": {"name": "r²SCAN+rVV10, from the harmonic vibrations at Γ and the Born charges, with the response to a field in r²SCAN", "program": "dft", "known_error": "In our tests of r²SCAN on 200 measured infrared and Raman lines of 41 crystals, half of the frequencies were within 1.6% and nine in ten within 7%, soft ones worst, but no intensity was compared with a measurement."}, "notes": ["By symmetry, the optical modes are 5Ag + 5Eg, seen in Raman spectra alone; and 4Au + 4Eu, seen in infrared spectra alone.", "Only a few kinds of bond are examined in naming a mode's motion, so it may also stretch others.", "The lines are at their harmonic, transverse frequencies. Stability away from Γ wasn't calculated. Intensities are areas, averaged over directions and for a mole of the formula as it's written. A relative one has the largest as 100, and is null where symmetry forbids the line. Brackets give the direction of the field that is absorbed. Only the main shares of the kinetic energy are given.", "The remaining notes are on the crystal's structure and ground state.", "The ground state's two gaps alone don't show whether spin–orbit coupling has inverted the bands.", "Without spin–orbit coupling, the gap in r²SCAN+rVV10 of a compound of Pb, Bi or Po can be far wider than the real one, as it is in PbTe and Bi₂Te₃.", "With spin–orbit coupling a gap in r²SCAN+rVV10 is usually too narrow, unless the bands are inverted, so it needn't be nearer the real one than the gap without."], "caution": "Some of these results are doubtful; see the notes after them.", "structure": {"cell": {"a": 7.302, "c": 21.84}, "sites": [["Bi", "6c", 0, 0, 0.1671], ["Si", "6c", 0, 0, 0.4471], ["Te", "18f", 0.002, 0.3272, 0.591]], "relaxed_in": "r²SCAN+rVV10", "starting_structure": "a calculated one from the Open Quantum Materials Database"}, "values": {"infrared_active_lines": 8, "strongest_line_cm-1": 345, "its_intensity_km_per_mol": 636, "total_intensity_km_per_mol": 1384, "highest_polar_longitudinal_frequency_cm-1": 354, "lines": [{"frequency_cm-1": 31, "symmetry": "Ag", "relative_intensity": null, "raman_active": true, "kinetic_energy": "Bi 60%, Te 40%"}, {"frequency_cm-1": 64, "symmetry": "Eg", "relative_intensity": null, "raman_active": true, "kinetic_energy": "Bi 53%, Te 47%"}, {"frequency_cm-1": 72, "symmetry": "Eu (⊥ c)", "relative_intensity": 20, "raman_active": false, "kinetic_energy": "Te 57%, Bi 37%"}, {"frequency_cm-1": 74, "symmetry": "Ag", "relative_intensity": null, "raman_active": true, "kinetic_energy": "Te 60%, Bi 40%", "motion": "turns Si₂Te₆ groups"}, {"frequency_cm-1": 76, "symmetry": "Au (∥ c)", "relative_intensity": 1, "raman_active": false, "kinetic_energy": "Te 47%, Bi 30%, Si 23%"}, {"frequency_cm-1": 81, "symmetry": "Eu (⊥ c)", "relative_intensity": 84, "raman_active": false, "kinetic_energy": "Te 73%, Bi 26%", "motion": "bends Si₂Te₆ groups"}, {"frequency_cm-1": 82, "symmetry": "Eg", "relative_intensity": null, "raman_active": true, "kinetic_energy": "Te 90%", "motion": "bends Si₂Te₆ groups"}, {"frequency_cm-1": 90, "symmetry": "Au (∥ c)", "relative_intensity": 0, "raman_active": false, "kinetic_energy": "Te 99%", "motion": "bends Si₂Te₆ groups"}, {"frequency_cm-1": 100, "symmetry": "Eg", "relative_intensity": null, "raman_active": true, "kinetic_energy": "Te 68%, Bi 31%", "motion": "stretches Bi–Te"}, {"frequency_cm-1": 104, "symmetry": "Eu (⊥ c)", "relative_intensity": 7, "raman_active": false, "kinetic_energy": "Te 96%", "motion": "bends Si₂Te₆ groups"}, {"frequency_cm-1": 105, "symmetry": "Eg", "relative_intensity": null, "raman_active": true, "kinetic_energy": "Te 86%", "motion": "bends Si₂Te₆ groups"}, {"frequency_cm-1": 110, "symmetry": "Ag", "relative_intensity": null, "raman_active": true, "kinetic_energy": "Te 100%", "motion": "bends Si₂Te₆ groups"}, {"frequency_cm-1": 139, "symmetry": "Ag", "relative_intensity": null, "raman_active": true, "kinetic_energy": "Te 99%", "motion": "stretches Si–Te symmetrically"}, {"frequency_cm-1": 139, "symmetry": "Au (∥ c)", "relative_intensity": 5, "raman_active": false, "kinetic_energy": "Te 66%, Bi 34%", "motion": "stretches Bi–Te"}, {"frequency_cm-1": 239, "symmetry": "Au (∥ c)", "relative_intensity": 0, "raman_active": false, "kinetic_energy": "Si 72%, Te 25%", "motion": "stretches Si–Te symmetrically"}, {"frequency_cm-1": 341, "symmetry": "Eg", "relative_intensity": null, "raman_active": true, "kinetic_energy": "Si 90%", "motion": "stretches Si–Te antisymmetrically"}, {"frequency_cm-1": 345, "symmetry": "Eu (⊥ c)", "relative_intensity": 100, "raman_active": false, "kinetic_energy": "Si 88%", "motion": "stretches Si–Te antisymmetrically"}, {"frequency_cm-1": 495, "symmetry": "Ag", "relative_intensity": null, "raman_active": true, "kinetic_energy": "Si 99%", "motion": "stretches Si–Si"}]}, "ground_state": {"method": "r²SCAN+rVV10", "program": "dft", "energy_above_hull_meV_per_atom": 0, "magnetic_order": "none"}, "notes_on_the_results": {"notes": ["The second strongest line, at 81 cm⁻¹, is 84% as strong as the strongest, so a small error could make them change places.", "The Born charges, as means over directions and each element's atoms, are 4.89 for Bi, 1.75 for Si and −2.21 for Te. A line's dipole needn't follow from the mean Born charges, since their principal values run from 2.25 to 6.20 for Bi, from −0.34 to 2.80 for Si and from −3.29 to −0.39 for Te.", "Spin–orbit coupling more than halves the gap in r²SCAN+rVV10, so these values, which leave it out, may be far off."]}, "run_times": {"this_property": ["r²SCAN+rVV10 finite-difference Γ-point phonons with their ground state (10 atoms, 81 k-points): 74 s on 16 vCPUs (AMD EPYC).", "r²SCAN DFPT permittivity and Born charges with their ground state (10 atoms, 81 k-points, further k-points of its own for the field's response): 1.7 min on 16 vCPUs (AMD EPYC).", "Together these used 47 vCPU-minutes."]}}